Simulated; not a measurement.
{"formula": "Ca3B2N4", "space_group": "Immm", "property": "relaxed structure and formation energy", "method": {"name": "r²SCAN", "program": "dft", "known_error": "On compounds other than oxides and halides in our tests, it missed measured formation enthalpies by 0.06 eV per atom and volumes by 1.6% on average. Its competing phases and elements may have used any of our builds. Put on one zero, their energies agreed within 0.13 meV per atom in nine of ten, but about one magnetic run in fifty ended in another state."}, "notes": ["A learned potential took the relaxation's first steps, and DFT finished it. No distortion of lower symmetry was looked for, except any that an order of spins or orbitals brings, so the crystal may be unstable against one.", "The hull is built from a list of measured and predicted phases of these elements, in the same method. Most of those were relaxed by a learned potential and then loosely by DFT, which in a few left the potential's cell as it was.", "A label such as Ca1 counts that element's sites, in the structure's order.", "The formation energy is relative to fcc Ca, α-rhombohedral B and N₂ molecules.", "The gap in r²SCAN is typically 20 to 30% too narrow, by our tests."], "structure": {"cell": {"a": 3.538, "b": 6.401, "c": 10.804}, "sites": [["Ca", "2a", 0, 0, 0], ["Ca", "4j", 0.5, 0, 0.2951], ["B", "4h", 0, 0.2163, 0.5], ["N", "8l", 0, 0.2481, 0.378]], "relaxed_in": "r²SCAN", "before_relaxation": {"source": "a calculated one from the Open Quantum Materials Database", "space_group": "Immm", "cell": {"a": 3.516, "b": 6.348, "c": 10.802}, "sites": [["Ca", "2a", 0, 0, 0], ["Ca", "4j", 0.5, 0, 0.2942], ["B", "4h", 0, 0.2127, 0.5], ["N", "8l", 0, 0.2471, 0.3775]]}}, "values": {"formation_energy_eV_per_atom": -1.268, "energy_above_hull_meV_per_atom": 93, "cohesive_energy_eV_per_atom": 5.47, "band_gap_eV": 1.79, "gap_is_direct": false, "least_direct_gap_eV": 1.93, "density_g_per_cm3": 2.69, "volume_Å3_per_atom": 13.59, "magnetic_order": "none", "dimensions_of_bonding": 3, "is_polar": false, "nearest_neighbours_Å": {"B–N": 1.33, "Ca–N": 2.47, "Ca–B": 2.53}, "neighbours": {"Ca1": "4 B at 2.53 Å and 8 N at 2.73 Å", "Ca2": "6 N (2 at 2.47 and 4 at 2.54 Å) [CaN₆ trigonal prism]", "B": "2 N at 1.33 Å (162° apart) and 2 Ca at 2.53 Å", "N": "1 B at 1.33 Å and 5 Ca (1 at 2.47, 2 at 2.54 and 2 at 2.73 Å)"}, "shortest_distances_of_other_pairs_Å": {"Ca–Ca": 3.54}, "lowest_mixture_of_other_formulas": [{"formula": "Ca3BN3", "space_group": "P4/mmm", "share_of_atoms": 0.778, "formation_energy_eV_per_atom": -1.268, "structure_is_from": "the Materials Project"}, {"formula": "BN", "space_group": "P6_3/mmc", "share_of_atoms": 0.222, "formation_energy_eV_per_atom": -1.379, "structure_is_from": "the Materials Project"}], "energy_above_that_mixture_meV_per_atom": 25}, "measured": ["Measured on Ca3B2N4 (β, cubic, Im-3m): density 2.511 g/cm³ (calculated from X-ray cell).", "Measured on Ca3B2N4 (phase not stated): formation enthalpy -1062.1 kJ/mol (298 K, oxide melt solution calorimetry)."], "notes_on_the_results": {"notes": ["Through its 8 N, Ca1 shares faces with 2 Ca, edges with 8 Ca, and corners with 8 Ca. Through its 6 N, Ca2 shares edges with 10 Ca, and corners with 4 Ca (Ca–N–Ca 172°). That count leaves out B.", "The crystal lies 93 meV per atom above another structure of this formula, one from the Materials Project in space group Cmce. That structure has a formation energy of −1.361 eV per atom and 14.4 Å³ per atom, and is listed with 54 atoms in its primitive cell. On its own mesh of k-points, that structure's gap is 3.0 eV in r²SCAN.", "No moments survive from a start with parallel spins.", "The band gap is indirect, from a point near k = (0.22, 0, 1) to the zone-boundary point k = (0, 0, 1). The least direct gap lies at the zone-boundary point k = (0, 0, 1). Here k is in the reciprocal axes of the conventional cell."]}, "run_times": {"relaxation_and_ground_state": ["The learned potential PET-MAD, first guess at the structure, which DFT may not use (9 atoms): 13 s on 4 vCPUs (AMD EPYC).", "r²SCAN single point, 2 runs (9 atoms): 12 s (324 k-points) and 17 s (96 k-points, spin-polarised) on 4 vCPUs (Intel Xeon).", "r²SCAN relaxation (9 atoms, 96 k-points, 6 steps): 11 s on 4 vCPUs (Intel Xeon).", "r²SCAN single point with band energies, 2 runs (9 atoms, 96 k-points): 8 s (bands at 20 k-points) and 22 s (bands at 109 k-points) on 4 vCPUs (Intel Xeon).", "Together these used 5.5 vCPU-minutes."]}}